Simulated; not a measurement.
{"formula": "DyOF", "space_group": "R-3m", "property": "point defect", "of": {"defect": "interstitial Dy"}, "method": {"name": "r²SCAN supercell at one k-point, searched from several starting structures in PBEsol, corrected for its size, and set against HSE06's band edges, with the 4f electrons of Dy held in the core, as many as Dy³⁺ has", "program": "VASP 6.6.1, with our DFT code for the band edges and the permittivity, and pydefect 0.10.1 for the correction", "known_error": "This sort of defect wasn't checked systematically, but donors' levels deeper than 0.1 eV were 0.4 eV from measured ones on average, and anion vacancies' 0.6 eV; any level at which the 4f shell of Dy gains or loses an electron is missing, and so is any charge that needs one; formation energies were 0.5 eV off for Schottky and Frenkel pairs, nearly all in halides, and a like calculation of neutral oxygen vacancies was 0.8 eV off."}, "notes": ["Charges from +3 to −1 were calculated, in a supercell of 66 atoms whose images lie 10.0 Å apart. There, at one mean-value k-point, away from Γ, VASP relaxed 13 defect structures with PBEsol, and then, with r²SCAN, the best at each charge that the defect held. A relaxation stops, often at its first step in the second functional, once it is predicted to gain under 4 meV more in the first or 8 meV in the second, and that gain is counted. One that runs out of steps may have up to 50 meV left. The size correction (after Kumagai and Oba) uses a static permittivity of 11.8 to 12.5 by axis.", "Aligned by the mean electrostatic potential, HSE06's valence-band top lies 0.73 eV below r²SCAN's, and its conduction-band bottom 0.37 eV above r²SCAN's, whose gap is 5.56 eV with the supercell's settings. The 4f electrons of Dy are held in the core, so any band edge, level or trapping that they would bring is left out. Unless it is said below, a deep level stays put while those edges move, so its depth changes by that edge's shift.", "The remaining notes are on the crystal's structure and ground state.", "Dy is calculated as trivalent, with its 4f electrons held in the core, so their moment and levels are left out. Its PAW file is pslibrary's, regenerated with an added f projector that was set by agreement with VASP.", "The gap in r²SCAN is usually too narrow, but the 4f levels that are left out, above all Pr's and Tb's, can really lie inside a wide gap, and make the real one narrower still."], "caution": "Some of these results are doubtful; see the notes after them.", "structure": {"cell": {"a": 3.789, "c": 18.845}, "sites": [["Dy", "6c", 0, 0, 0.2417], ["O", "6c", 0, 0, 0.1213], ["F", "6c", 0, 0, 0.3696]], "relaxed_in": "r²SCAN", "starting_structure": "a calculated one from the Materials Project"}, "values": {"host_band_gap_eV": 6.66, "stable_charges": [3, 2, 1, 0, -1], "transition_levels": [{"charges": "+3/+2", "above_valence_band_eV": 4.18, "below_conduction_band_eV": 2.48}, {"charges": "+2/+1", "above_valence_band_eV": 4.55, "below_conduction_band_eV": 2.11}, {"charges": "+1/0", "above_valence_band_eV": 5.47, "below_conduction_band_eV": 1.19}, {"charges": "0/-1", "above_valence_band_eV": 5.83, "below_conduction_band_eV": 0.83}], "formation_energy_with_fermi_level_at_valence_band_top_eV": {"+3": -8.57, "+2": -4.39, "+1": 0.16, "0": 5.63, "-1": 11.46}, "formation_energy_with_fermi_level_in_mid_gap_eV": 1.42, "growth_for_these_energies": {"favours_the_defect": "most", "chemical_potentials_from_elements_at_0_K_eV": {"Dy": 0.0}, "in_equilibrium_with": ["elemental Dy"]}, "opposite_growth": {"chemical_potentials_from_elements_at_0_K_eV": {"Dy": -8.39}, "in_equilibrium_with": ["O₂ gas at 1000 K and 1 bar", "solid Dy₃O₂F₅ (structure by analogy)"], "adds_to_formation_energy_eV": 8.39}, "unpaired_electrons_outside_4f_shells": {"+3": 0, "+2": 1, "+1": 2, "0": 1, "-1": 0}, "capture_of_a_carrier": {"charge_before": 2, "captures": "hole", "zero_phonon_line_eV": 4.18, "relaxation_energy_eV": 0.85, "mean_phonon_energy_meV": 59, "huang_rhys_factor": 14.4, "classical_barrier_to_nonradiative_capture_eV": 3.28, "emission_peak_if_radiative_eV": 3.33, "emission_width_at_300_K_eV": 0.58}}, "ground_state": {"method": "r²SCAN", "program": "our DFT code", "energy_above_hull_meV_per_atom": 0, "magnetic_order_without_4f_moments": "none"}, "notes_on_the_results": {"notes": ["At a charge of +3, it has 2 O at 2.21 Å and 6 F at 2.23 Å. At a charge of +2, with one unpaired electron and 49% of the atoms' spin on one Dy, it has 2 O at 2.26 Å and 6 F at 2.27 Å. At a charge of +1, with two unpaired electrons and 47% of the atoms' spin on one Dy, it has 6 F at 2.30 Å and 2 O at 2.31 Å. At a charge of 0, with one unpaired electron and 46% of the atoms' spin on one Dy, it has 2 O at 2.31 Å and 6 F at 2.31 Å. At a charge of −1, it has 2 O at 2.31 Å and 6 F at 2.32 Å.", "At a charge of +2 the defect can capture a hole from the valence-band top, which frees 4.18 eV. The atoms then move, by 1.9 amu^½ Å in mass-weighted distance, and give 0.85 eV to phonons, so the emission peaks at 3.33 eV. Of that relaxation, 0.45 eV is the correction for the cell's size, mostly for the ions' polarisation beyond it. The motion and its forces are only those within the cell. By the forces that set off that motion, the phonons' mean energy is 59 meV, and so the Huang–Rhys factor is 14. That makes the band 0.53 eV wide at half its height in the cold, and 0.58 eV at 300 K. The two states' parabolas cross 3.3 eV up, which is the classical barrier to capture without light. Any error in HSE06's gap passes into these energies. Stiff modes rule the phonons' mean energy, so the Huang–Rhys factor is a lower bound. This isn't the light of a transition within Dy's own d or f shells, which wasn't calculated. The hole is taken from its band's edge, though by this method it first traps itself in this crystal, by 0.93 eV, which would lower the zero-phonon line by as much. In our tests in GaN, this method's emission peaks were 0.15 to 0.9 eV too low.", "F₂ and O₂ are taken as no richer than at 1000 K and 1 bar, and all else is at 0 K. With the Fermi level less than 2.86 eV above the valence-band top its energy is below zero, so it would form until it had pushed the Fermi level back.", "The size correction reaches 2.0 eV, so the energy at a charge of +3 is less sure. Each charge's spin was chosen at a k-point that splits degenerate levels, and in PBEsol unless another came close there, so a higher one may be the true one. Only its likeliest places were calculated, so a lower one may have been missed. Only the nearest neighbours are listed, so longer bonds may be left out. HSE06 often makes so wide a gap too narrow, by a few tenths of an eV or, in the widest, by over 2 eV, so levels may lie further from one edge or both than is given, and one just inside the true gap may be missed. The edges' error also passes into the formation energies of charged states, and of those with a shallow or localised carrier."]}, "run_times": {"this_property": ["Our DFT code, r²SCAN single point (6 atoms, 108 k-points): 5 s on 4 vCPUs (Intel Xeon).", "Our DFT code, HSE06 single point with band energies (6 atoms, 64 k-points, bands at 2 k-points): 18 s on 16 vCPUs (AMD EPYC).", "Our DFT code, r²SCAN single point with band energies (6 atoms, 256 k-points, bands at 4 k-points): 9 s on 4 vCPUs (AMD EPYC).", "Our DFT code, r²SCAN DFPT Γ-point phonons, permittivity and Born charges with their ground state (6 atoms, 108 k-points): 36 s on 4 vCPUs (AMD EPYC 9R45).", "pydefect, finite-size charge corrections, 18 runs: 2 to 3 s each on 4 vCPUs, summing to 39 s.", "Its runs, timed or not, include those on the perfect crystal, and any on an element, but not those behind its hull of competing phases."]}}